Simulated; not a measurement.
{"formula": "PbZnO2", "space_group": "Pmn2_1", "property": "Bader charges", "method": {"name": "r²SCAN+rVV10, with Bader's analysis of the density", "program": "our DFT code", "known_error": "In our tests on over 100 crystals, our DFT code's and VASP's mean charges of an element differed by 0.01 e in the median, and by about 0.3 e at most, in perchlorates, where our DFT code's match a calculation with all the electrons."}, "notes": ["A Bader charge is not an oxidation state: in a salt it's usually smaller, and in an alloy it also counts how the atoms share the space.", "Our own script averages the atoms' charges, and gives any maximum of the density on a bond between two like atoms of a non-metal or metalloid to those atoms.", "The values leave out spin–orbit coupling.", "The remaining notes are on the crystal's structure and ground state.", "The gap in r²SCAN+rVV10 is typically 20 to 30% too narrow, by our tests.", "With spin–orbit coupling a gap in r²SCAN+rVV10 is usually too narrow, so it needn't be nearer the real one than the gap without."], "values": {"mean_charges_e": {"Pb": 1.23, "Zn": 1.27, "O": -1.25}, "mean_basin_volumes_Å3": {"Pb": 25.3, "Zn": 10.4, "O": 13.8}}, "structure": {"cell": {"a": 3.423, "b": 9.233, "c": 4.001}, "sites": [["Pb", "2a", 0, 0.1706, 0], ["Zn", "2a", 0, 0.5864, 0.0554], ["O", "2a", 0, 0.4037, 0.8125], ["O", "2a", 0, 0.7727, 0.8353]], "relaxed_in": "r²SCAN+rVV10", "starting_structure": "a calculated one from the Alexandria database"}, "ground_state": {"method": "r²SCAN+rVV10", "program": "our DFT code", "energy_above_hull_meV_per_atom": 61, "magnetic_order": "none"}, "run_times": {"this_property": ["Our DFT code, r²SCAN+rVV10 single point with Bader charges (8 atoms, 288 k-points): 44 s on 4 vCPUs (Intel Xeon)."]}}